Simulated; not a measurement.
{"formula": "CaLaFeSnO6", "space_group": "Pc", "property": "band gap and magnetic moments under pressure", "method": {"name": "r²SCAN+U (U = 2.5 eV on Fe), from cells of slightly less and more volume with the shape and atoms relaxed, at 0 K", "program": "dft", "known_error": "In our tests of r²SCAN on nine mostly stiff crystals without moments, the gap's dE/d ln V was on average 1.0 eV from the measured one and its dE/dP 7 meV per GPa, though a soft crystal's error per GPa can be many times that, and those tests say nothing of a magnet's slopes."}, "notes": ["The slopes leave out spin–orbit coupling, which can change them.", "The remaining notes are on the crystal's structure and ground state.", "In our tests on oxides, the gap in r²SCAN with a U missed measured ones by 0.5 eV on average, and was about as often too wide as too narrow.", "r²SCAN+U can choose the wrong magnetic order, or give one to a crystal that really has none."], "caution": "Some of these results are doubtful; see the notes after them.", "values": {"gap_slope_with_pressure_meV_per_GPa": 2.1, "gap_slope_with_log_volume_eV": -0.36, "least_direct_gap_slope_with_log_volume_eV": -0.35, "log_moment_slope_with_log_volume": 0.02, "hydrostatic_bulk_modulus_GPa": 171}, "structure": {"cell": {"a": 5.551, "b": 5.66, "c": 9.651, "beta": 124.93}, "sites": [["Ca", "2a", 0, 0.2006, 0], ["La", "2a", 0.477, 0.2898, 0.4995], ["Fe", "2a", 0.2374, 0.2495, 0.7507], ["Sn", "2a", 0.7356, 0.2498, 0.2487], ["O", "2a", 0.0765, 0.0383, 0.296], ["O", "2a", 0.3889, 0.4566, 0.2002], ["O", "2a", 0.48, 0.0425, 0.7035], ["O", "2a", 0.5799, 0.2753, 0.9974], ["O", "2a", 0.9038, 0.2201, 0.5017], ["O", "2a", 0.9914, 0.4534, 0.7988]], "relaxed_in": "r²SCAN+U (U = 2.5 eV on Fe)", "starting_structure": "a calculated one from the Materials Project"}, "ground_state": {"method": "r²SCAN+U", "program": "dft", "energy_above_hull_meV_per_atom": 30, "band_gap_eV": 2.79, "band_gap_with_spin_orbit_eV": 2.78, "magnetic_order": "antiferromagnetic"}, "notes_on_the_results": {"notes": ["With 2% less and more volume (steps of 0.02 in ln V), and the shape and atoms relaxed, in the same magnetic order, the pressure changes by +3.58 and −3.27 GPa, which is a bulk modulus of 171 GPa. Each 1% of volume changes a by 0.30%, b by 0.35% and c by 0.33%, and the angles too.", "The r²SCAN+U gap changes by +4 meV when squeezed and by −10 meV when stretched, so dE/d ln V is −0.36 eV and dE/dP is 2.1 meV per GPa. The two sides differ, so that slope is rough.", "The least direct gap changes by +4 meV when squeezed and by −10 meV when stretched, so its dE/d ln V is −0.35 eV and its dE/dP is 2.0 meV per GPa. The two sides differ, so that slope is rough.", "The integral of the spin density's size, which is 0.49 μB per atom, changes by −0.05% when squeezed and by +0.04% when stretched, so d ln m/d ln V is 0.02.", "A slope of under 1 eV in the volume is within the method's error, so even its sign is unsure."]}, "run_times": {"this_property": ["r²SCAN+U relaxation in a fixed cell, 7 runs (40 atoms, 75 k-points, spin-polarised): from 1.9 min (2 steps) to 3.1 min (5 steps) on 16 vCPUs (AMD EPYC), summing to 18 min.", "r²SCAN+U single point with band energies, 3 runs (40 atoms, 75 k-points, bands at 38 k-points, spin-polarised): 83 to 91 s each on 16 vCPUs (AMD EPYC), summing to 4.4 min.", "Together these used 5.9 vCPU-hours."]}}